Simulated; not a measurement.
{"formula": "K5YbMo4O16", "space_group": "C2/c", "property": "magnetic ground state among collinear orders", "method": {"name": "r²SCAN", "program": "dft", "known_error": "On compounds of Ce, Yb and the actinides in our tests, it told rightly whether a magnet has a net moment or is an antiferromagnet in 29 of 41, and gave moments to 30 of 43 that have no magnetic order. Its competing phases and elements may have used any of our builds. Put on one zero, their energies agreed within 0.13 meV per atom in nine of ten, but about one magnetic run in fifty ended in another state."}, "notes": ["The moments are spins alone, and a site's is that within a sphere whose radius is about 0.4 of its atom's shortest bond.", "The values with spin–orbit coupling rest on a further run, with no atom moved and the spins started along c. All the others leave it out.", "r²SCAN binds trivalent Yb too weakly, by about 0.6 eV for each Yb atom beyond its usual error, and divalent YbCl₂ by 0.4, in our tests against measurement. It also puts Yb's filled 4f levels too high, which narrows the gap of a compound of divalent Yb or closes it.", "Beside the open 4f shell of trivalent Ce, Eu or Yb, the gap in r²SCAN usually opens at the 4f levels, and was 4 to 8 times too narrow in our tests on five oxides.", "With spin–orbit coupling a gap in r²SCAN is usually too narrow, so it needn't be nearer the real one than the gap without."], "caution": "Some of these results are doubtful; see the notes after them.", "values": {"magnetic_order": "ferromagnetic", "kind_of_order_is_decided_in_this_method": false, "net_moment_μB_per_formula_unit": 1.0, "magnetisation_T": 0.027, "site_moments_μB": {"Yb": 0.94}, "with_spin_orbit": {"sizes_of_spin_moments_μB": {"Yb": 0.87}, "net_spin_moment_μB_per_formula_unit": 0.92}, "without_it_on_the_same_k_points": {"sizes_of_spin_moments_μB": {"Yb": 0.94}, "net_spin_moment_μB_per_formula_unit": 1.0}, "list_of_orders": [{"order": "spins opposed in half of the Yb–Yb pairs at 5.98 Å and all at 7.81 Å", "energy_meV_per_magnetic_atom": -0.1}, {"order": "spins opposed in half of the Yb–Yb pairs at 5.98 Å and half at 7.81 Å", "energy_meV_per_magnetic_atom": -0.1}, {"order": "spins opposed in all of the Yb–Yb pairs at 5.98 Å and all at 7.81 Å", "energy_meV_per_magnetic_atom": 0.0}, {"order": "spins opposed in all of the Yb–Yb pairs at 5.98 Å and none at 7.81 Å", "energy_meV_per_magnetic_atom": 0.0}, {"order": "parallel spins", "energy_meV_per_magnetic_atom": 0}]}, "structure": {"cell": {"a": 14.778, "b": 12.116, "c": 10.572, "beta": 114.32}, "sites": [["K", "4e", 0, 0.1075, 0.25], ["K", "8f", 0.2058, 0.3718, 0.5675], ["K", "8f", 0.2169, 0.0997, 0.063], ["Yb", "4e", 0, 0.6157, 0.25], ["Mo", "8f", 0.0903, 0.3646, 0.1375], ["Mo", "8f", 0.104, 0.1334, 0.6561], ["O", "8f", 0.0207, 0.0957, 0.9223], ["O", "8f", 0.0277, 0.3151, 0.4005], ["O", "8f", 0.1085, 0.4896, 0.2374], ["O", "8f", 0.0985, 0.3971, 0.9761], ["O", "8f", 0.1095, 0.2702, 0.7315], ["O", "8f", 0.1546, 0.1303, 0.5322], ["O", "8f", 0.1691, 0.0338, 0.7833], ["O", "8f", 0.1744, 0.2601, 0.2241]], "relaxed_in": "r²SCAN", "starting_structure": "a measured one from the Crystallography Open Database"}, "ground_state": {"method": "r²SCAN", "program": "dft", "energy_above_hull_meV_per_atom": 0}, "notes_on_the_results": {"notes": ["By their coarse meshes of k-points, the list's energies can be several meV off.", "The lowest orders that were compared lie within 1 meV per magnetic atom of each other, so in this method the crystal would order only below about 10 K, if at all, unless other pairs of spins couple more strongly.", "The magnetic order is undecided, since the lowest states are too close to rank with confidence. One of them has opposed spins and no net moment, and the values are for another.", "No state is clearly lower than this one, of those found from ten collinear starts. The list's distances and energies, per Yb, are from rougher runs with fewer k-points, on the structure relaxed from parallel spins. With the full k-points, and relaxed only where that promised a gain, the best other state lies 0.1 meV per Yb lower. That is so slight that parallel spins are shown by convention. The list leaves out further states, from 0.0 up.", "The ground state's band edges weren't searched for again with spin–orbit coupling, so its gap with that may be too wide."]}}